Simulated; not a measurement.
{"formula": "GeSe2", "space_group": "I-42d", "property": "core-level binding energy in X-ray photoemission", "of": {"line": "Se 3d5/2"}, "method": {"name": "HSE06 without the valence electrons' spin–orbit coupling, with a core electron taken out of one atom in a supercell of 48 atoms, and the valence electrons relaxed (ΔSCF)", "program": "dft", "known_error": "In our tests without moments, this calculation in HSE06 put 15 measured lines of elements past Ti too low by 0.4 to 2.8 eV, so only differences between one element's crystals should be set against measurements."}, "notes": ["The hole leaves the supercell charged. The DFT code adds 0.28 eV for its periodic images, with the electrons' permittivity of 6.8 to 7.2 that it gives in r²SCAN.", "Counted from the valence band's top, an energy tells as much of that top as of the atom's charge, and a spectrum that is counted from the Fermi level would lie higher.", "The energies are the calculation's own, with no measured line to set their scale. In the supercell, the DFT code's search for a lower state of the electrons was off. Satellites, vibrations and surfaces are left out.", "The remaining notes are on the crystal's structure and ground state.", "The gap in r²SCAN+rVV10 is typically 20 to 30% too narrow, by our tests."], "values": {"binding_energy_from_the_valence_band_top_eV": 52.71, "counted_from": "the valence band's top"}, "structure": {"cell": {"a": 5.798, "c": 9.629}, "sites": [["Ge", "4a", 0, 0, 0], ["Se", "8d", 0.2474, 0.25, 0.125]], "relaxed_in": "r²SCAN+rVV10", "starting_structure": "a calculated one from the Materials Project"}, "ground_state": {"method": "r²SCAN+rVV10", "program": "dft", "energy_above_hull_meV_per_atom": 0, "magnetic_order": "none"}, "notes_on_the_results": {"notes": ["The same calculation in plain r²SCAN gives 53.98 eV. Part of that difference is the core's own, and alike in all of the element's crystals."]}, "run_times": {"this_property": ["HSE06 single point (6 atoms, 4×4×4 k-mesh): 20 s on 16 vCPUs (AMD EPYC).", "r²SCAN DFPT permittivity and Born charges with their ground state (6 atoms, 5×5×5 k-mesh, 6×6×6 k-mesh for the field's response in a reduced basis): 4.6 min on 4 vCPUs (Intel Xeon).", "pydefect, image-charge correction: 3 s on 4 vCPUs (AMD EPYC).", "HSE06 ΔSCF core-level binding energy from a ground state and a spin-polarised core-hole run (48 atoms, 2×2×2 k-mesh): 48 min on 32 vCPUs (Intel Xeon).", "r²SCAN+rVV10 single point (6 atoms, 4×4×4 k-mesh): 13 s on 4 vCPUs (AMD EPYC).", "r²SCAN single point (6 atoms, 4×4×4 k-mesh): 3 s on 4 vCPUs (AMD EPYC).", "r²SCAN ΔSCF core-level binding energy from a ground state and a spin-polarised core-hole run (48 atoms, 2×2×2 k-mesh): 62 s on 16 vCPUs (AMD EPYC).", "Together these used 27 vCPU-hours."]}}